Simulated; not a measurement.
{"formula": "BaCe2AgS5", "space_group": "I4/mcm", "property": "effective masses", "method": {"name": "r²SCAN without spin–orbit coupling or phonons, as the bare bands' conductivity masses, averaged over each edge's carriers at 300 K", "program": "The DFT code and BoltzTraP2 26.3.1"}, "notes": ["A carrier's mass is the harmonic mean over directions.", "The distance to the next band is the least at one k-point, among the states within 0.1 eV of the edge.", "A density-of-states mass is that of one band with both spins which would hold as many carriers.", "The moments are held in their order, which a real crystal may have lost at 300 K. Another order, even of nearly the same energy, can halve or double a heavy mass.", "Values are capped at 50 mₑ. A heavier mass is only rough, and the interpolation's noise can make it far too light.", "Coordinates of k are in the reciprocal axes of the conventional cell.", "The remaining notes are on the crystal's structure and ground state.", "r²SCAN leaves the 4f electron of trivalent Ce at the Fermi level, which can make an insulator a metal. A partly filled 4f shell has several states in r²SCAN, and a calculation can end in one that is up to 0.1 eV per atom above the lowest.", "Beside the open 4f shell of trivalent Ce, Eu or Yb, the gap in r²SCAN usually opens at the 4f levels, and was 4 to 8 times too narrow in our tests on five oxides.", "r²SCAN can choose the wrong magnetic order, or give one to a crystal that really has none."], "caution": "Some of these results are doubtful; see the notes after them.", "values": {"electron_mass_mₑ": 14, "electron_masses_by_direction_mₑ": {"in the ab plane": 10, "along c": "over 50"}, "electron_density_of_states_mass_mₑ": 12, "effective_density_of_conduction_states_at_300_K_per_cm3": 1e+21, "conduction_bottom_at": "zone-boundary point k = (0.5, 0.5, 0)", "distance_to_the_next_conduction_band_of_its_spin_eV": 0.0, "distance_to_the_conduction_bottom_of_the_other_spin_eV": 0.63, "hole_mass_mₑ": 39, "hole_masses_by_direction_mₑ": {"in the ab plane": 27, "along c": "over 50"}, "hole_density_of_states_mass_mₑ": 18, "effective_density_of_valence_states_at_300_K_per_cm3": 1.9e+21, "valence_top_at": "near k = (0.38, 0, 0.06)", "distance_to_the_next_valence_band_of_its_spin_eV": 0.0, "distance_to_the_valence_top_of_the_other_spin_eV": 0.18}, "structure": {"cell": {"a": 7.78, "c": 14.22}, "sites": [["Ag", "4b", 0, 0.5, 0.25], ["Ba", "4a", 0, 0, 0.25], ["Ce", "8h", 0.1592, 0.6592, 0], ["S", "4c", 0, 0, 0], ["S", "16l", 0.1559, 0.6559, 0.3746]], "relaxed_in": "r²SCAN", "starting_structure": "a calculated one from the Alexandria database"}, "ground_state": {"method": "r²SCAN", "program": "dft", "energy_above_hull_meV_per_atom": 30, "magnetic_order": "ferromagnetic", "kind_of_order_is_decided_in_this_method": false}, "notes_on_the_results": {"notes": ["Electrons, whose edge lies at the zone-boundary point k = (0.5, 0.5, 0): 10.0 mₑ in the ab plane and 75 along c, with a harmonic mean of 14.1. Their density-of-states mass, that of one band with both spins which would hold as many carriers as all their valleys do, is 11.8 mₑ. Two bands of one spin meet at the edge, to within 5 meV. The other spin's edge lies about 0.63 eV higher.", "Holes, whose edge lies at a point near k = (0.38, 0, 0.06): 27.2 mₑ in the ab plane and 390 along c, with a harmonic mean of 39.5. Their density-of-states mass, that of one band with both spins which would hold as many carriers as all their valleys do, is 18.2 mₑ. At the edge's own wavevector, the next band of its spin lies 0.04 eV lower. Among the states within 0.1 eV of the edge, that vertical distance falls to zero. The other spin's edge lies about 0.18 eV lower.", "HSE06 leaves no gap, so the real crystal may be a semimetal without these band edges.", "The conduction band may be cerium's 4f, which r²SCAN misplaces.", "The remaining notes are on the crystal's structure and ground state.", "The magnetic order is undecided, since the lowest states are too close to rank with confidence."], "on_the_method": {"known_error": "We have no test on magnets or on bands as narrow as its electrons' and holes', whose masses depend strongly on the functional, and whose real carriers often hop as small polarons."}}, "run_times": {"this_property": ["r²SCAN single point with band energies, 6 runs (18 atoms, 128 k-points, spin-polarised): from 17 s (bands at 20 k-points) to 2.5 min (bands at 320 k-points) on 16 vCPUs, summing to 6.3 min.", "BoltzTraP2, band interpolation and Boltzmann transport (18 atoms, 22 bands, 138 irreducible k-points): 7 s on 4 vCPUs (Intel Xeon).", "Together these used 1.7 vCPU-hours."]}}